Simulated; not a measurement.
{"formula": "BaCrF5", "space_group": "P2_12_12_1", "property": "effective masses", "method": {"name": "r²SCAN+U without spin–orbit coupling or phonons, as the bare bands' conductivity masses, averaged over each edge's carriers at 300 K", "program": "The DFT code and BoltzTraP2 26.3.1"}, "notes": ["A carrier's mass is the harmonic mean over directions.", "The distance to the next band is the least at one k-point, among the states within 0.1 eV of the edge.", "The moments are held in their order, which a real crystal may have lost at 300 K. Another order, even of nearly the same energy, can halve or double a heavy mass.", "Values are capped at 50 mₑ. A heavier mass is only rough, and the interpolation's noise can make it far too light.", "These masses can depend strongly on the U, and with the same U two codes differed by a quarter in one of our tests. Real carriers in such a crystal may hop as small polarons, which are left out.", "Coordinates of k are in the reciprocal axes of the conventional cell.", "The remaining notes are on the crystal's structure and ground state.", "In our tests on five chlorides and bromides, the gap in r²SCAN with a U was up to 1.5 eV too narrow. We have tested no fluoride, whose gap may be several eV too narrow.", "r²SCAN+U can choose the wrong magnetic order, or give one to a crystal that really has none."], "caution": "Some of these results are doubtful; see the notes after them.", "values": {"electron_mass_mₑ": 35, "electron_masses_by_direction_mₑ": {"along a": 20, "along c": 33, "along b": "over 50"}, "electron_density_of_states_mass_mₑ": 24, "effective_density_of_conduction_states_at_300_K_per_cm3": 3e+21, "conduction_bottom_at": "Γ", "distance_to_the_next_conduction_band_of_its_spin_eV": 0.0, "hole_mass_mₑ": 40, "hole_masses_by_direction_mₑ": {"along b": 16, "along c": "over 50", "along a": "over 50"}, "hole_density_of_states_mass_mₑ": 29, "effective_density_of_valence_states_at_300_K_per_cm3": 3.8e+21, "valence_top_at": "zone-boundary point k = (0.5, 0.5, 0)", "distance_to_the_next_valence_band_of_its_spin_eV": 0.0}, "structure": {"cell": {"a": 4.911, "b": 5.71, "c": 13.941}, "sites": [["Ba", "4a", 0.2284, 0.1592, 0.1583], ["Cr", "4a", 0.1727, 0.1459, 0.4156], ["F", "4a", 0.0139, 0.8702, 0.0021], ["F", "4a", 0.0236, 0.8954, 0.4862], ["F", "4a", 0.1282, 0.6506, 0.1684], ["F", "4a", 0.174, 0.0743, 0.8297], ["F", "4a", 0.1937, 0.6019, 0.8393]], "relaxed_in": "r²SCAN+U (U = 1 eV on Cr)", "starting_structure": "a calculated one from the Materials Project"}, "ground_state": {"method": "r²SCAN+U", "program": "dft", "energy_above_hull_meV_per_atom": 0, "magnetic_order": "antiferromagnetic"}, "notes_on_the_results": {"notes": ["The conduction band comes within 0.02 eV of its bottom at a point near k = (0.14, 0.5, 0) too.", "Electrons, whose edge lies at Γ: 19.6 mₑ along a, 33.0 along c and 200 along b, with a harmonic mean of 34.7. Their band comes within 0.02 eV of that edge at a point near k = (0.14, 0.5, 0), where the gap counts as direct. Their density-of-states mass, with all bands and valleys, is 24.0 mₑ. At the edge's own wavevector, the next band of its spin lies 0.02 eV higher. Among the states within 0.1 eV of the edge, that vertical distance falls to zero.", "The valence band comes within 0.02 eV of its top at a point near k = (0.14, 0.5, 0) too.", "Holes, whose edge lies at the zone-boundary point k = (0.5, 0.5, 0): 15.7 mₑ along b, 120 along c and 410 along a, with a harmonic mean of 40.2. Their band comes within 0.02 eV of that edge at a point near k = (0.14, 0.5, 0), where the gap counts as direct. Their density-of-states mass, with all bands and valleys, is 28.6 mₑ. At the edge's own wavevector, the next band of its spin lies 0.01 eV lower. Among the states within 0.1 eV of the edge, that vertical distance falls to zero.", "The interpolation failed our checks on a uniform k-mesh of 168 points, so these masses are from one of 378, with any finer points near the band edges."], "on_the_method": {"known_error": "We have no test on magnets or on bands as narrow as its electrons' and holes', whose masses depend strongly on the functional and the U, and whose real carriers often hop as small polarons."}}, "run_times": {"this_property": ["r²SCAN+U single point with band energies, 11 runs (28 atoms, 100 k-points, spin-polarised): from 33 s (bands at 1 k-point) to 5.8 min (bands at 304 k-points) on 16 vCPUs, summing to 29 min.", "BoltzTraP2, band interpolation and Boltzmann transport, 2 runs (28 atoms, 20 bands): 7 s (58 irreducible k-points) and 8 s (697 irreducible k-points) on 4 vCPUs (AMD EPYC).", "Together these used 7.6 vCPU-hours."]}}